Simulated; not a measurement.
{"formula": "CaPd2Ga", "space_group": "P6_3/mmc", "property": "plasma frequency and Fermi velocity", "method": {"name": "r²SCAN", "program": "The DFT code and BoltzTraP2 26.3.1", "known_error": "In our tests on 28 metals, its plasma frequencies missed the measured ones by 13% in the median and were mostly too high, most of all in the magnets Fe and FeSn, at 1.7 and 2.6 times the measured."}, "notes": ["BoltzTraP2 interpolated the bands from 728 irreducible k-points. The sums over the Fermi surface are at 300 K, without spin–orbit coupling. The plasma frequency is Drude's, unscreened. All electrons are taken to have one mean free path λ, which isn't calculated. Correlations that make electrons heavier are left out."], "values": {"plasma_frequency_eV": 6.09, "rms_fermi_velocity_1e5_m_per_s": 8.5, "resistivity_times_mean_free_path_1e-16_ohm_m2": 11.6, "lowest_plasma_frequency_eV": 4.79, "highest_plasma_frequency_eV": 6.64, "resistivity_times_mean_free_path_along_best_axis_1e-16_ohm_m2": 9.92, "resistivity_times_mean_free_path_along_worst_axis_1e-16_ohm_m2": 17.4}, "structure": {"cell": {"a": 4.341, "c": 9.464}, "sites": [["Ca", "2c", "1/3", "2/3", 0.25], ["Pd", "4f", "1/3", "2/3", 0.567], ["Ga", "2a", 0, 0, 0]], "relaxed_in": "r²SCAN", "starting_structure": "a calculated one from the Alexandria database"}, "ground_state": {"method": "r²SCAN", "program": "dft", "energy_above_hull_meV_per_atom": 53, "magnetic_order": "none"}, "notes_on_the_results": {"notes": ["The plasma frequency is 6.64 eV in the ab plane and 4.79 along c, with a root mean square of 6.09. On their own k-mesh, these sums have 0.38 states per eV and atom at the Fermi level.", "The resistivity times λ is 9.92 × 10⁻¹⁶ Ω m² in the ab plane and 17.4 along c, with a harmonic mean of 11.6."]}, "run_times": {"this_property": ["r²SCAN single point with band energies, 2 runs (8 atoms, 405 k-points): 16 s (bands at 48 k-points) and 21 s (bands at 108 k-points) on 4 vCPUs (AMD EPYC).", "r²SCAN single point with band energies, 5 runs (8 atoms, 405 k-points): from 9 s (bands at 288 k-points) to 17 s (bands at 320 k-points) on 16 vCPUs (AMD EPYC), summing to 59 s.", "BoltzTraP2, band interpolation and Boltzmann transport, 4 runs (8 atoms, 5 bands): from 12 s (288 irreducible k-points) to 14 s (48 irreducible k-points) on 4 vCPUs (AMD EPYC), summing to 52 s.", "Together these used 22 vCPU-minutes."]}}